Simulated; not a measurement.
{"formula": "LaCuOS", "space_group": "P4/nmm", "property": "relaxed structure and ground state", "method": {"name": "AM05", "program": "VASP 6.6.1", "in_general": "The crystal is relaxed with density functional theory in VASP, a plane-wave PAW code, using AM05, a GGA functional, with spin. DFT starts from a learned potential's guess (PET-MAD or PET-OMat) where that lies near the starting structure, and from the starting structure too where the guess goes far. A few collinear magnetic orders are tried wherever a moment survives, and the relaxation keeps the starting symmetry unless such an order lowers it. All this is at 0 K, for perfectly ordered crystals, without zero-point energy, spin–orbit coupling, a Hubbard U or long-range dispersion forces. VASP gives the energies, forces and stresses, and our own optimiser moves the atoms and the cell, with the stress corrected for the finite cutoff."}, "values": {"volume_Å3_per_atom": 16.29, "density_g_per_cm3": 6.38, "band_gap_eV": 1.56, "least_direct_gap_eV": 1.56, "magnetic_order": "none"}, "structure": {"origin_choice": 2, "cell": {"a": 3.939, "c": 8.399}, "sites": [["La", "2c", 0.25, 0.25, 0.3497], ["Cu", "2a", 0.75, 0.25, 0], ["O", "2b", 0.75, 0.25, 0.5], ["S", "2c", 0.25, 0.25, 0.841]], "relaxed_in": "AM05", "starting_structure": "a measured one from the Crystallography Open Database", "before_relaxation": {"space_group": "P4/nmm", "origin_choice": 2, "cell": {"a": 3.996, "c": 8.517}, "sites": [["La", "2c", 0.25, 0.25, 0.3522], ["Cu", "2a", 0.75, 0.25, 0], ["O", "2b", 0.75, 0.25, 0.5], ["S", "2c", 0.25, 0.25, 0.839]]}}, "measured": ["Measured at an unlisted temperature: a = 3.996 Å and c = 8.517 Å (Ueda and Hosono, Thin Solid Films 411, 115, 2002; COD 1532334). The relaxed volume is 4.2% smaller. In the measured cell, the relaxed fractional coordinates put every atom within 0.03 Å of its measured place."], "notes_on_the_results": {"notes": ["Relaxed LaCuOS: space group P4/nmm, 8 atoms in the primitive cell, 16.29 Å³ per atom, 6.38 g/cm³", "Neighbours: La has 4 O at 2.34 Å and 4 S at 3.21 Å. Cu has 4 S at 2.38 Å and 4 Cu at 2.79 Å [CuS₄ tetrahedron]. O has 4 La at 2.34 Å. S has 4 Cu at 2.38 Å and 4 La at 3.21 Å. The shortest La–Cu distance is 3.54 Å and La–La 3.76 Å.", "Elemental O couldn't be calculated in AM05, so there is no formation energy.", "Elemental S couldn't be calculated in AM05, so there is no formation energy.", "Magnetism: no moments survive from a start with parallel spins.", "Band gap (AM05): 1.56 eV, direct, at Γ."]}, "run_times": {"this_calculation": ["VASP, AM05 single point, 2 runs (8 atoms): 36 s (75 k-points, spin-polarised, light settings) and 60 s (144 k-points) on 16 vCPUs.", "The learned potential PET-OMat, finite-difference Hessian to precondition DFT's relaxation (8 atoms): 8 s on 4 vCPUs (AMD EPYC).", "VASP, AM05 relaxation (8 atoms, 75 k-points, 3 steps): 91 s on 16 vCPUs (AMD EPYC).", "VASP, AM05 single point with band energies (8 atoms, 64 k-points, bands at 66 k-points): 52 s on 16 vCPUs (AMD EPYC).", "Together these used 64 vCPU-minutes."]}}